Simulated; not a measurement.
{"formula": "KNa2LiFe2Ti2Si8O24", "space_group": "Cc", "property": "Bader charges", "method": {"name": "r²SCAN+U (U = 2.5 eV on Fe and 1.4 eV on Ti), with Bader's analysis of the density", "program": "our DFT code", "known_error": "In our tests on over 100 crystals, our DFT code's and VASP's mean charges of an element differed by 0.01 e in the median, and by about 0.3 e at most, in perchlorates, where our DFT code's match a calculation with all the electrons."}, "notes": ["Sites are numbered by element in the order of the structure's list, and are given only where an element's atoms differ by 0.05 e or more.", "A Bader charge is not an oxidation state: in a salt it's usually smaller, and in an alloy it also counts how the atoms share the space.", "Our own script averages the atoms' charges, and gives any maximum of the density on a bond between two like atoms of a non-metal or metalloid to those atoms.", "The remaining notes are on the crystal's structure and ground state.", "In our tests on oxides, the gap in r²SCAN with a U missed measured ones by 0.5 eV on average, and was about as often too wide as too narrow.", "r²SCAN+U can choose the wrong magnetic order, or give one to a crystal that really has none."], "caution": "The crystal's structure or ground state is in some doubt; see the notes after the results.", "structure": {"cell": {"a": 16.48, "b": 12.517, "c": 9.996, "beta": 115.67}, "sites": [["K", "4a", 0.0001, 0.0801, -0.0001], ["Na", "4a", 0.2348, 0.2001, 0.4423], ["Na", "4a", 0.2599, 0.2983, 0.0469], ["Li", "4a", 0.496, 0.0651, 0.9909], ["Fe", "4a", 0.0885, 0.4407, 0.8651], ["Fe", "4a", 0.338, 0.1823, 0.8486], ["Ti", "4a", 0.1568, 0.3254, 0.6479], ["Ti", "4a", 0.4114, 0.052, 0.6358], ["Si", "4a", 0.0221, 0.2297, 0.3353], ["Si", "4a", 0.1052, 0.3502, 0.1708], ["Si", "4a", 0.143, 0.0955, 0.808], ["Si", "4a", 0.2294, 0.0264, 0.1402], ["Si", "4a", 0.2706, 0.4757, 0.3599], ["Si", "4a", 0.3534, 0.407, 0.6893], ["Si", "4a", 0.3936, 0.148, 0.3333], ["Si", "4a", 0.475, 0.2732, 0.1656], ["O", "4a", 0.0351, 0.1166, 0.7238], ["O", "4a", 0.0425, 0.4493, 0.178], ["O", "4a", 0.0438, 0.3243, 0.6773], ["O", "4a", 0.073, 0.2405, 0.2249], ["O", "4a", 0.104, 0.2135, 0.4993], ["O", "4a", 0.1106, 0.3301, 0.0182], ["O", "4a", 0.1284, 0.432, 0.5267], ["O", "4a", 0.1592, 0.0515, 0.9711], ["O", "4a", 0.1667, 0.0053, 0.2265], ["O", "4a", 0.2027, 0.1976, 0.816], ["O", "4a", 0.2097, 0.3682, 0.3001], ["O", "4a", 0.2097, 0.4204, 0.841], ["O", "4a", 0.2855, 0.3095, 0.6715], ["O", "4a", 0.2867, 0.1354, 0.2105], ["O", "4a", 0.2941, 0.0738, 0.6531], ["O", "4a", 0.3328, 0.4901, 0.2707], ["O", "4a", 0.3422, 0.4503, 0.5289], ["O", "4a", 0.3762, 0.051, 0.0084], ["O", "4a", 0.3911, 0.1666, 0.4915], ["O", "4a", 0.3929, 0.2902, 0.0074], ["O", "4a", 0.4308, 0.255, 0.2851], ["O", "4a", 0.4487, 0.0442, 0.3213], ["O", "4a", 0.4575, 0.1694, 0.816], ["O", "4a", 0.46, 0.3788, 0.7794]], "relaxed_in": "r²SCAN+U (U = 2.5 eV on Fe and 1.4 eV on Ti)", "starting_structure": "a measured one from the Crystallography Open Database"}, "values": {"mean_charges_e": {"K": 0.9, "Na": 0.9, "Li": 0.9, "Fe": 1.51, "Ti": 2.37, "Si": 3.33, "O": -1.58}, "charges_of_unlike_sites_e": {"O1": -1.69, "O2": -1.55, "O3": -1.55, "O4": -1.69, "O5": -1.52, "O6": -1.59, "O7": -1.16, "O8": -1.69, "O9": -1.69, "O10": -1.59, "O11": -1.7, "O12": -1.57, "O13": -1.56, "O14": -1.7, "O15": -1.56, "O16": -1.69, "O17": -1.69, "O18": -1.16, "O19": -1.53, "O20": -1.59, "O21": -1.69, "O22": -1.57, "O23": -1.6, "O24": -1.69}, "mean_basin_volumes_Å3": {"K": 19.5, "Na": 8.8, "Li": 2.8, "Fe": 9.5, "Ti": 7.0, "Si": 2.8, "O": 15.4}}, "ground_state": {"method": "r²SCAN+U", "program": "our DFT code", "energy_above_hull_meV_per_atom": 0, "magnetic_order": "ferromagnetic", "kind_of_order_is_decided_in_this_method": false}, "notes_on_the_results": {"notes": ["The remaining notes are on the crystal's structure and ground state.", "The magnetic order is undecided, since the lowest states are too close to rank with confidence."]}, "run_times": {"this_property": ["Our DFT code, r²SCAN+U single point with Bader charges (80 atoms, 48 k-points, spin-polarised): 12 min on 16 vCPUs (AMD EPYC)."]}}